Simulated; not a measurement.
{"formula": "K4ScPu3O8", "space_group": "R-3m", "property": "relaxed structure and formation energy", "method": {"name": "r²SCAN", "program": "dft", "known_error": "On compounds of Pa to Cm in our tests, with or without rVV10, it missed over 50 measured formation enthalpies by 0.07 to 0.08 eV per atom and 147 volumes by 2.2% on average."}, "notes": ["A learned potential took the relaxation's first steps, and DFT finished it. No distortion of lower symmetry was looked for, except any that an order of spins or orbitals brings, so the crystal may be unstable against one.", "The values with spin–orbit coupling rest on a further run, with no atom moved and the spins started along c. All the others leave it out. With Pa to Cm we haven't tested the coupling's effect on the formation energy against measurement, and it can differ much between functionals and between programs.", "The hull is built from a list of measured and predicted phases of these elements, in the same method. Most of those were relaxed by a learned potential and then loosely by DFT, which in a few left the potential's cell as it was.", "In our tests the cohesive energies of 22 transition metals missed by 0.4 eV per atom on average, and a compound carries its elements' errors in proportion.", "In our tests the cohesive energies of Th to Cm missed by up to 1 eV per atom.", "The density takes Pu's mass number as 244.", "A label such as K1 counts that element's sites, in the structure's order.", "The formation energy is relative to bcc K, hcp Sc (ferromagnetic in r²SCAN, unlike the real metal; the moments lower that metal by about 40 meV per Sc atom), distorted δ-Pu (not its usual form, antiferromagnetic in r²SCAN, unlike the real metal) and O₂ molecules.", "Our list of phases has no other structure of this formula, so none was compared.", "A partly filled 5f shell has several states in r²SCAN, and a calculation can end in one that is up to 0.1 eV per atom above the lowest, with another gap and another ranking of the magnetic orders.", "The moments on plutonium are the spins alone, without the orbital moment, which opposes the spin and is usually as large or larger. The real moments on plutonium, and their order, may be quite different, or they may vanish. With five 5f electrons plutonium's real moment is about 1 μB at most, and with six it is zero, so a larger spin here doesn't mean a larger real moment.", "Plutonium has no stable isotope, so this crystal is radioactive.", "Its two gaps alone don't show whether spin–orbit coupling has inverted the bands.", "With spin–orbit coupling a gap in r²SCAN is usually too narrow, unless the bands are inverted, so it needn't be nearer the real one than the gap without.", "r²SCAN can choose the wrong magnetic order, or give one to a crystal that really has none."], "caution": "Some of these results are doubtful; see the notes after them.", "values": {"formation_energy_eV_per_atom": -2.774, "energy_above_hull_meV_per_atom": 22, "cohesive_energy_eV_per_atom": 5.27, "band_gap_eV": 0.53, "density_g_per_cm3": 6.73, "volume_Å3_per_atom": 16.38, "magnetic_order": "ferromagnetic", "kind_of_order_is_decided_in_this_method": false, "net_moment_μB_per_formula_unit": 15.0, "formation_energy_with_spin_orbit_eV_per_atom": -2.764, "band_gap_with_spin_orbit_eV": 0.3, "dimensions_of_bonding": 3, "is_polar": false, "nearest_neighbours_Å": {"Sc–O": 2.21, "Pu–O": 2.36, "K–O": 2.75}, "neighbours": {"K1": "6 O at 2.90 Å [KO₆ octahedron, angles 79 to 101°]", "K2": "6 O (2 at 2.75 and 4 at 2.77 Å) [KO₆ octahedron, angles 73 to 107°]", "Sc": "6 O at 2.21 Å [ScO₆ octahedron, angles 84 to 96°]", "Pu": "6 O (2 at 2.36 and 4 at 2.37 Å) [PuO₆ octahedron, angles 77 to 103°]", "O1": "3 Pu at 2.36 Å and 3 K at 2.75 Å", "O2": "1 Sc at 2.21 Å, 2 Pu at 2.37 Å and 3 K (2 at 2.77 and 1 at 2.90 Å)"}, "shortest_distances_of_other_pairs_Å": {"K–K": 3.5, "Sc–Pu": 3.5, "Pu–Pu": 3.5, "K–Sc": 3.69, "K–Pu": 3.69}, "lowest_mixture_of_other_formulas": [{"formula": "KPuO2", "space_group": "R-3m", "share_of_atoms": 0.75, "formation_energy_eV_per_atom": -2.72, "structure_is_from": "Alexandria"}, {"formula": "KScO2", "space_group": "R-3m", "share_of_atoms": 0.25, "formation_energy_eV_per_atom": -3.025, "structure_is_from": "the Materials Project"}], "energy_above_that_mixture_meV_per_atom": 22}, "structure": {"cell": {"a": 6.992, "c": 18.566}, "sites": [["K", "3a", 0, 0, 0], ["K", "9e", 0.5, 0, 0], ["Sc", "3b", 0, 0, 0.5], ["Pu", "9d", 0.5, 0, 0.5], ["O", "6c", 0, 0, 0.2327], ["O", "18h", 0.1563, 0.8437, 0.5611]], "relaxed_in": "r²SCAN", "before_relaxation": {"source": "a calculated one from the Alexandria database", "space_group": "R-3m", "cell": {"a": 6.993, "c": 18.735}, "sites": [["K", "3a", 0, 0, 0], ["K", "9e", 0.5, 0, 0], ["Sc", "3b", 0, 0, 0.5], ["Pu", "9d", 0.5, 0, 0.5], ["O", "6c", 0, 0, 0.2299], ["O", "18h", 0.1585, 0.8415, 0.5611]]}}, "notes_on_the_results": {"notes": ["Through its 6 O, Sc shares edges with 6 Pu. Through its 6 O, Pu shares edges with 2 Sc and 4 Pu. That count leaves out K.", "The magnetic order is undecided, since the lowest states are too close to rank with confidence.", "The gap depends on the order: in r²SCAN and on the same k-points, another state, with opposed spins and no net moment, has a gap that is 0.20 eV wider.", "Whether the band gap is direct is left open, since the calculated cell is nearly 4 copies of a smaller one, whose bands it folds together. r²SCAN puts the filled 5f levels of plutonium too high and the empty ones too low, so the real gap may be much wider than r²SCAN's, as it was by 1.5 to 2 eV in our tests of three dioxides."]}, "run_times": {"relaxation_and_ground_state": ["The learned potential PET-OMat, first guess at the structure, which DFT may not use (16 atoms): 10 s on 4 vCPUs (Intel Xeon).", "r²SCAN single point, 4 runs (16 atoms, spin-polarised): from 40 s (108 k-points, light settings) to 48 s (128 k-points, light settings) on 4 vCPUs (Intel Xeon), summing to 3.0 min.", "r²SCAN single point, 9 runs (spin-polarised): from 18 s (32 atoms, 49 k-points, light settings) to 2.4 min (32 atoms, 64 k-points, light settings) on 16 vCPUs, summing to 10 min.", "r²SCAN relaxation (16 atoms, 108 k-points, spin-polarised, 6 steps): 72 s on 16 vCPUs (Intel Xeon).", "r²SCAN single point with band energies, 2 runs (16 atoms, 162 k-points, spin-polarised): 22 s (bands at 65 k-points) and 30 s (bands at 3 k-points) on 16 vCPUs (Intel Xeon).", "r²SCAN single point with band energies (16 atoms, 4×4×4 k-mesh, bands at 12 k-points, spin-polarised): 71 s on 4 vCPUs (Intel Xeon).", "r²SCAN+SOC single point with band energies, 2 runs (16 atoms, 4×4×4 k-mesh): 2.8 min (bands at 12 k-points) and 3.3 min (with a search for the band edges over many further k-points) on 16 vCPUs (Intel Xeon).", "Together these used 5.2 vCPU-hours."]}}